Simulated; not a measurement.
{"formula": "InSe", "space_group": "I4/mcm", "property": "refractive index and optical absorption", "method": {"name": "r²SCAN+rVV10 by independent particles, moved to HSE06's gap, without excitons, local fields, phonons or spin–orbit coupling", "program": "dft"}, "notes": ["Coordinates of k are in the reciprocal axes of the conventional cell."], "caution": "Some of these results are doubtful; see the notes after them.", "structure": {"cell": {"a": 8.034, "c": 6.779}, "sites": [["In", "4a", 0, 0, 0.25], ["In", "4b", 0, 0.5, 0.25], ["Se", "8h", 0.1754, 0.6754, 0]], "relaxed_in": "r²SCAN+rVV10", "starting_structure": "a calculated one from the Alexandria database"}, "values": {"refractive_index_at_589_nm": null, "onset_of_direct_absorption_at_1_per_μm_eV": null}, "ground_state": {"method": "r²SCAN+rVV10", "program": "dft", "energy_above_hull_meV_per_atom": 98, "magnetic_order": "none"}, "notes_on_the_results": {"notes": ["The unshifted direct gap is under 0.15 eV. The dipoles grow as one over that gap, and a shift doesn't shrink them, so the absorption near the edge can be far too high. So none of the figures in these notes is given as a value.", "Optical spectrum by independent particles, in the DFT code with r²SCAN+rVV10, without excitons, local fields, phonons or spin–orbit coupling. Every transition is moved up by 0.18 eV, which makes the least direct gap 0.25 eV, as in HSE06. That is also its band gap.", "The transition across r²SCAN+rVV10's least direct gap, at the zone-boundary point k = (1, 0, 0), is forbidden or nearly so: its Kane energy 2|p|²/m is under 0.01 eV. The first one at that point whose mean Kane energy is 1 eV or more lies 2.08 eV higher.", "Averaged over polarisations, absorption reaches 1 per μm (10⁴ cm⁻¹) at 1.66 eV, which is 1.40 eV above the band gap of 0.25 eV, and 10 per μm at 2.21 eV. At 589 nm (2.10 eV) it is 6.1 per μm. Direct absorption that is under 1 per μm, but can still matter in a thick piece, begins at the least direct gap of 0.25 eV.", "Some polarisation reaches 1 per μm at 1.63 eV, and at 2.15 eV all of them do, a spread of 0.52 eV. By axis, it is first reached at 1.63 eV across c and 2.15 eV along c.", "Up to 7 eV, the mean ε₂, smoothed by 0.1 eV, has a peak of 16 at 3.8 eV.", "With the ions held, the mean permittivity is 10.13 in the static limit, for a long-wave index of 3.18 and a birefringence of 0.160. At 589 nm the mean refractive index is 3.94 (3.80 across c and 4.21 along c), with a birefringence of 0.402. That photon's energy lies above the direct gap, so the index there is the real part of a complex one, and can change fast with the wavelength. The mean index rises by 0.0853 from 656 to 486 nm, for an Abbe number of 34.5, which doesn't count, since the crystal absorbs at or near those wavelengths.", "Sunlight (AM1.5G) offers 69.0 mA/cm² above the band gap of 0.25 eV, of which a film 500 nm thick on a mirror, with no reflection at its front, absorbs 27.7. With only the radiative loss of a perfect absorber with that gap, the film's efficiency would be 0.8%.", "The shift exceeds the gap that it corrects, so the strength of the absorption near the edge is uncertain.", "The remaining notes are on the crystal's structure and ground state.", "The crystal lies 98 meV per atom above another structure of this formula, one from the Materials Project in space group R3m.", "In r²SCAN+rVV10, a gap as narrow as this crystal's is often half the real one, or less."], "on_the_method": {"known_error": "Our tests don't cover a spectrum that fails its checks."}}, "run_times": {"this_property": ["HSE06 single point with band energies, 3 runs (8 atoms, 4×4×4 k-mesh): from 26 s (bands at 2 k-points) to 29 s (bands at 3 k-points) on 16 vCPUs (Intel Xeon), summing to 83 s.", "r²SCAN+rVV10 single point with independent-particle optics (8 atoms, 256 k-points, 98 bands, k·p interpolation between the k-points): 2.1 min on 4 vCPUs (Intel Xeon).", "r²SCAN+rVV10 single point with independent-particle optics (8 atoms, 256 k-points, 1 k-point for the optics, 11 empty bands): 50 s on 4 vCPUs (Intel Xeon).", "Together these used 34 vCPU-minutes."]}}